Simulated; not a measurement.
{"formula": "Ag2VF8", "space_group": "C2/m", "property": "orbital make-up of the electronic states", "method": {"name": "r²SCAN+rVV10, with Löwdin's projections of the states", "program": "our DFT code", "known_error": "In our tests on 61 crystals, our DFT code and VASP agreed within 0.05 eV on a centre and 1 point on a share nine times in ten, but another choice of orbitals often changes a share by 10 to 60% of itself, and typically moves a centre by 0.1 eV, or by 0.3 for an early metal's d and 0.7 for a metal's p."}, "notes": ["Our DFT code projects the states on free atoms' orbitals, made orthogonal by Löwdin's method, and our own script averages over energy, so counts and shares are approximate.", "A shell's centre is the mean energy of the middle 80% of its filled states, over all its element's atoms, and its marks are the means around their 10% and 90% points. Its count includes its share of the bonds, so a formally empty shell has one too.", "What a shell has below the lowest energy that is counted, as in the 2s bands of N, O and F, is left out, so its count can be short.", "Energies are from the Fermi level, and states are counted down to −12 eV. A shell may have gaps between its marks, so its centre is a mean and needn't be a level. Weight in a distant band can pull a mark far out, and the centre too.", "Densities of states are of both spins, and are converged to about 5%, except beside narrow peaks and in dips. Those at the Fermi level are averaged over about 0.1 eV, so beside a steep edge they take in its tail.", "The rest of the states lies in shells that aren't named, such as most elements' outer s, or in no orbital, as between the atoms. Most metals' empty p shells aren't projected on, so their neighbours' counts and shares take in part of that weight.", "The remaining notes are on the crystal's structure and ground state.", "Without a U, r²SCAN+rVV10 can turn an insulating oxide or halide with moments into a metal.", "r²SCAN+rVV10 can give a metal moments that are too large, or that the real one lacks, and can choose the wrong order."], "caution": "The crystal's structure or ground state is in some doubt; see the notes after the results.", "structure": {"cell": {"a": 9.34, "b": 7.376, "c": 4.392, "beta": 105.76}, "sites": [["Ag", "4i", 0.3576, 0, 0.6768], ["V", "2a", 0, 0, 0], ["F", "4i", 0.1196, 0, 0.7487], ["F", "4i", 0.392, 0, 0.2007], ["F", "8j", 0.1145, 0.1713, 0.2353]], "relaxed_in": "r²SCAN+rVV10", "starting_structure": "a calculated one from the Alexandria database"}, "values": {"filled_shells": {"Ag 4d": {"electrons_per_atom": 9.6, "centre_eV": -1.87, "lower_mark_eV": -4.4, "upper_mark_eV": -0.8}, "V 3d": {"electrons_per_atom": 2.6, "centre_eV": -6.26, "lower_mark_eV": -7.1, "upper_mark_eV": -3.6}, "F 2p": {"electrons_per_atom": 5.5, "centre_eV": -4.44, "lower_mark_eV": -6.4, "upper_mark_eV": -2.5}}, "states_at_the_fermi_level_per_eV_per_atom": 0.12, "mean_states_per_eV_per_atom_in_ranges_from_the_fermi_level": {"−1.5 to 0 eV": 0.55, "−0.3 to 0 eV": 0.13, "0 to 0.3 eV": 0.15, "0 to 1.5 eV": 0.42}, "shares_at_the_fermi_level_percent": {"Ag 4d": 65, "F 2p": 30, "V 3d": 3, "the rest": 3}, "states_at_the_fermi_level_per_eV_per_atom_of_its_element": {"Ag 4d": 0.41, "V 3d": 0.037, "F 2p": 0.047}}, "ground_state": {"method": "r²SCAN+rVV10", "program": "our DFT code", "energy_above_hull_meV_per_atom": 41, "magnetic_order": "ferromagnetic", "kind_of_order_is_decided_in_this_method": false}, "notes_on_the_results": {"notes": ["Within 1.5 eV of the Fermi level the density of states, per eV and atom and averaged over about 0.1 eV, is highest (2.38) at +0.80 eV. It stays above half of that from +0.68 to +0.88 eV. Within 1.5 eV of the Fermi level it is lowest (0.000) at the upper end of that range.", "The remaining notes are on the crystal's structure and ground state.", "The crystal's relaxation moved far from the starting structure.", "The magnetic order is undecided, since the lowest states are too close to rank with confidence."]}, "run_times": {"this_property": ["Our DFT code, r²SCAN+rVV10 single point with density of states (11 atoms, 324 k-points, 2,304-point k-mesh for the density of states, spin-polarised): 67 s on 16 vCPUs (AMD EPYC)."]}}